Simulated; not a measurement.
{"formula": "ZrMoP", "space_group": "P-62m", "property": "Raman spectrum", "method": {"name": "harmonic modes at Γ, from force constants by perturbation theory in r²SCAN", "program": "The DFT code, with our own scripts for the modes and their symmetries", "known_error": "In our tests on 8 metals, half of 23 measured Raman lines were met within 2.1%, but three were 13 to 15% off."}, "notes": ["Only a few kinds of bond are examined in naming a mode's motion, so it may also stretch others.", "The lines' areas aren't calculated.", "The k-points can move a metal's low modes far: in our tests a denser mesh raised one by half in one metal, and made a large imaginary one real in another."], "caution": "Some of these results are doubtful; see the notes after them.", "structure": {"cell": {"a": 6.938, "c": 3.445}, "sites": [["Zr", "3f", 0.4034, 0, 0], ["Mo", "3g", 0.7485, 0, 0.5], ["P", "1a", 0, 0, 0], ["P", "2d", "1/3", "2/3", 0.5]], "relaxed_in": "r²SCAN", "starting_structure": "a calculated one from the Materials Project"}, "values": {"lines_allowed_by_symmetry": 10, "strongest_line_cm-1": null, "strongest_line_percent_of_area": null, "strongest_line_efficiency_1e-9_per_cm_per_sr": null, "total_efficiency_1e-9_per_cm_per_sr": null, "lines": [{"frequency_cm-1": 136, "symmetry": "E′", "kinetic_energy_and_motion": "Zr 78%"}, {"frequency_cm-1": 174, "symmetry": "A1′", "kinetic_energy_and_motion": "Zr 99%"}, {"frequency_cm-1": 176, "symmetry": "E″", "kinetic_energy_and_motion": "Zr 96%"}, {"frequency_cm-1": 186, "symmetry": "E″", "kinetic_energy_and_motion": "Mo 96%"}, {"frequency_cm-1": 208, "symmetry": "E′", "kinetic_energy_and_motion": "Mo 55%, Zr 44%"}, {"frequency_cm-1": 217, "symmetry": "E′", "kinetic_energy_and_motion": "Mo 70%, Zr 16%"}, {"frequency_cm-1": 264, "symmetry": "A1′", "kinetic_energy_and_motion": "Mo 99%"}, {"frequency_cm-1": 332, "symmetry": "E′", "kinetic_energy_and_motion": "P 88%; stretches Mo–P"}, {"frequency_cm-1": 340, "symmetry": "E′", "kinetic_energy_and_motion": "P 86%; stretches Mo–P"}, {"frequency_cm-1": 385, "symmetry": "E′", "kinetic_energy_and_motion": "P 83%; stretches Mo–P"}], "optical_modes_by_where_symmetry_allows_them": {"Raman": "2A1′ + 2E″", "infrared": "3A2″", "Raman and infrared": "6E′", "neither Raman nor infrared": "A1″ + 2A2′"}}, "ground_state": {"method": "r²SCAN", "program": "dft", "energy_above_hull_meV_per_atom": 0, "magnetic_order": "none"}, "notes_on_the_results": {"notes": ["In r²SCAN the crystal has no gap, so any laser would be in resonance.", "A separate calculation of its harmonic spectrum, by frozen waves, found no imaginary mode at its own wavevectors."]}, "run_times": {"this_property": ["r²SCAN DFPT Γ-point phonons with their ground state (9 atoms, 686 k-points): 8.1 min on 16 vCPUs (AMD EPYC)."]}}